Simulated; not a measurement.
{"formula": "Mg3MnN3", "space_group": "Cmcm", "property": "refractive index and optical absorption", "method": {"name": "r²SCAN by independent particles, moved to HSE06's gap, without excitons, local fields, phonons or spin–orbit coupling", "program": "dft", "known_error": "We have no test on magnets, and in our tests on 54 other crystals with direct gaps over 1.2 eV, it missed the refractive index measured below the gap by 3% on average."}, "notes": ["In a magnet one shift for all transitions is crude, and those within an ion's own shell, which colour many such crystals, are missing.", "The onsets share the error of HSE06's gap. In our tests on 44 magnetic insulators of 3d metals, HSE06 missed the measured gap, mostly an edge of absorption, by 0.7 eV on average, and was usually too wide.", "Coordinates of k are in the reciprocal axes of the conventional cell.", "The remaining notes are on the crystal's structure and ground state.", "r²SCAN can choose the wrong magnetic order, or give one to a crystal that really has none."], "caution": "The crystal's structure or ground state is in some doubt; see the notes after the results.", "structure": {"cell": {"a": 7.752, "b": 9.628, "c": 4.32}, "sites": [["Mg", "4c", 0, 0.1055, 0.25], ["Mg", "8g", 0.2221, 0.3899, 0.25], ["Mn", "4c", 0, 0.6962, 0.25], ["N", "4c", 0, 0.8815, 0.25], ["N", "8g", 0.204, 0.617, 0.25]], "relaxed_in": "r²SCAN", "starting_structure": "a guess, made by putting other elements into another crystal's structure, and relaxing or resizing it with learned potentials"}, "values": {"refractive_index_at_long_wavelengths": 2.82, "electronic_permittivity": 7.98, "refractive_index_at_589_nm": 2.61, "refractive_index_at_589_nm_by_polarisation": {"along a": 3.08, "along b": 2.75, "along c": 2.58}, "birefringence_at_long_wavelengths": 0.629, "birefringence_at_589_nm": 0.501, "abbe_number": null, "onset_of_direct_absorption_at_1_per_μm_eV": 1.67, "onset_above_band_gap_eV": 0.01, "onset_of_direct_absorption_at_10_per_μm_eV": 1.69, "direct_absorption_at_589_nm_per_μm": 20, "efficiency_of_an_ideal_solar_cell_0.5_μm_thick_by_direct_absorption_percent": 29.2}, "ground_state": {"method": "r²SCAN", "program": "dft", "energy_above_hull_meV_per_atom": 83, "magnetic_order": "antiferromagnetic"}, "notes_on_the_results": {"notes": ["Every transition is moved up by 0.60 eV, which makes the least direct gap 1.67 eV, as in HSE06. That is also its band gap, to within 0.02 eV.", "The transition across r²SCAN's least direct gap, at the zone-boundary point k = (0, 0, 0.5), is allowed: its Kane energy 2|p|²/m is 2.50 eV, as a mean over polarisations (0.00 along a, 0.00 along b and 7.5 along c).", "Some polarisation reaches 1 per μm at 1.67 eV, and at 1.91 eV all of them do, a spread of 0.23 eV. By axis, it is first reached at 1.91 eV along a, 1.91 eV along b and 1.67 eV along c.", "Up to 9 eV, the mean ε₂, smoothed, has peaks of 5.8 at 1.9 eV, 7.3 at 3.3 eV, 7.2 at 5.9 eV and 4.0 at 8.1 eV.", "Light of 589 nm lies above the direct gap, so the index there is the real part of a complex one, which we haven't tested and which can change fast with the wavelength. The mean index doesn't rise from 656 nm to 486, where it is 3.11 and 2.98, so it has no Abbe number.", "Sunlight (AM1.5G) offers 23.6 mA/cm² above the band gap of 1.66 eV, of which a film 500 nm thick on a mirror, with no reflection at its front, absorbs 23.3. With only the radiative loss of a perfect absorber with that gap, a film's efficiency would be 29.2%.", "The remaining notes are on the crystal's structure and ground state.", "Learned potentials relaxed some other structures of this formula and put them higher, and DFT didn't calculate them, so one may still be lower.", "Without a U, the gap in r²SCAN of a compound with moments on an open d shell can be several times too narrow."]}, "run_times": {"this_property": ["HSE06 single point with band energies (14 atoms, 54 k-points, bands at 9 k-points, spin-polarised): 54 s on 16 vCPUs (AMD EPYC).", "r²SCAN single point with independent-particle optics, 2 runs (14 atoms, 240 k-points, spin-polarised): 36 s (1 k-point for the optics, 28 empty bands) and 4.6 min (48 empty bands) on 16 vCPUs (AMD EPYC).", "Together these used 97 vCPU-minutes."]}}